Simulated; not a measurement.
{"formula": "AgPb2US5", "space_group": "Cmc2_1", "property": "magnetic ordering temperature, exchange couplings and magnons", "method": {"name": "r²SCAN+rVV10 fit to collinear orders' energies, with a classical Monte Carlo", "program": "The DFT code and UppASD 6.0.2", "known_error": "Our tests had too few crystals with such spins to give its error."}, "notes": ["The couplings are from the energies of collinear orders, with the relaxed crystal held. 10 runs were made, in cells of up to 36 atoms. The k-meshes have 24 to 81 points.", "The Curie–Weiss temperature is much rougher than an ordering temperature, and can have the wrong sign where couplings compete.", "With the same couplings, quantum spins S would have mean-field and Curie–Weiss temperatures (S + 1)/S times as large as these classical ones.", "The remaining notes are on the crystal's structure and ground state.", "A partly filled 5f shell has several states in r²SCAN, and a calculation can end in one that is up to 0.1 eV per atom above the lowest, with another gap and another ranking of the magnetic orders.", "The ground state's moments on uranium are the spins alone, without the orbital moments that spin–orbit coupling brings. The real moments on uranium, and their order, may be quite different, or they may vanish.", "r²SCAN puts the filled 5f levels of uranium too high and the empty ones too low, so the real gap may be much wider than r²SCAN's.", "With spin–orbit coupling a gap in r²SCAN+rVV10 is usually too narrow, so it needn't be nearer the real one than the gap without.", "r²SCAN+rVV10 can choose the wrong magnetic order, or give one to a crystal that really has none."], "caution": "Some of these results are doubtful; see the notes after them.", "structure": {"cell": {"a": 4.033, "b": 17.227, "c": 12.741}, "sites": [["Ag", "4a", 0, 0.0665, 0], ["Pb", "4a", 0, 0.3916, 0.1498], ["Pb", "4a", 0, 0.407, 0.7929], ["U", "4a", 0, 0.2833, 0.4217], ["S", "4a", 0, 0.0004, 0.171], ["S", "4a", 0, 0.1325, 0.4448], ["S", "4a", 0, 0.2108, 0.0552], ["S", "4a", 0, 0.2319, 0.7854], ["S", "4a", 0, 0.4304, 0.3811]], "relaxed_in": "r²SCAN+rVV10", "starting_structure": "a calculated one from the Alexandria database"}, "values": {"neel_temperature_K": null}, "ground_state": {"method": "r²SCAN+rVV10", "program": "dft", "energy_above_hull_meV_per_atom": 11, "magnetic_order": "antiferromagnetic"}, "notes_on_the_results": {"notes": ["Those differ slightly, which adds to the error of any difference between the runs, and can by itself fail a check.", "Because of the f moments of U, none of the figures below is given as a value.", "They are fitted to E = −Σ J e·e over pairs of unit vectors, so a positive J favours parallel spins. There are 3 couplings, out to 8.8 Å, which take in those of longer bonds. The fit has no separate term for one bond within that reach, at 8.07 Å, so its coupling is either missing or taken in by others. The model lacks a coupling between spins two steps apart along a row of neighbours, at 8.1 Å, which no order in a merely doubled cell can show. The fit misses the energies by 0.02 meV per spin, where those energies span 5.7 meV per spin. The spins are U 1.0 μB, by the orders' net moments. Spin–orbit coupling is left out, and the functional describes the f moments of U badly, so what follows may be far from the truth.", "The chief couplings in meV, each with the first atom's number of such neighbours and how their spins lie: U–U −2.70 (2 at 4.03 Å, opposed), −0.14 (4 at 6.78 Å, half opposed), +0.02 (4 at 8.85 Å, half opposed).", "All of one atom's couplings add up to: U +5.39 meV. In such a sum each counts as positive where it favours this order. In the model, parallel spins lie 5.6 meV per spin above this order, with the structure held.", "This order isn't quite stable in the model, but cooling it in UppASD finds nothing that is lower by a thousandth of its energy.", "In a classical Monte Carlo (UppASD) it orders at 0.71 K, against 21 K in mean field. In two directions or three the order has next to no stiffness against a slow twist, since its couplings are weak there, or cancel. The Monte Carlo's figure then rests on what little holds the order together, and on the shape of the sample that was simulated, so it isn't given as a value. Whether and where the real crystal orders would also depend on quantum fluctuations and on the anisotropy, which is left out. The Curie–Weiss temperature is −23 K for these classical spins.", "Magnons, by UppASD's linear spin-wave theory without anisotropy: their band is 11 meV wide, and a softer mode lies below the long waves, so no speed is given for them.", "The remaining notes are on the crystal's structure and ground state.", "The ground state's band edges weren't searched for again with spin–orbit coupling, so its gap with that may be too wide."]}, "run_times": {"this_property": ["r²SCAN+rVV10 single point, 3 runs (36 atoms, 24 k-points, spin-polarised): 45 s to 1.7 min each on 16 vCPUs (Intel Xeon), summing to 3.8 min.", "r²SCAN+rVV10 single point, 7 runs (spin-polarised): from 2.4 min (18 atoms, 81 k-points) to 5.5 min (36 atoms, 40 k-points) on 16 vCPUs (Intel Xeon), summing to 27 min.", "UppASD, classical Heisenberg Monte Carlo temperature scan with the model's ground state and spin waves (4 spins and 20 couplings per cell, supercells of some thousands of spins): 16 s on 16 vCPUs (AMD EPYC).", "Together these used 8.2 vCPU-hours."]}}